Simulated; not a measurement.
{"formula": "Sr4LaIn5", "space_group": "P4/mmm", "property": "optical response and colour of a metal", "method": {"name": "r²SCAN", "program": "dft", "known_error": "In our tests on 21 metals, its reflectance near 633 nm missed the measured one by 4 percentage points in the median, but by 19 to 28 in copper, TiN and AuAl₂, and in an earlier test by 38 in VN."}, "notes": ["The spectrum is that of independent particles, without local fields or spin–orbit coupling. The free electrons' damping isn't calculated, but taken as 0.1 eV. The transitions between bands are smeared by 0.1 eV, and their lifetimes, which would smooth peaks and dips, are left out.", "A reflectance is a flat surface's at normal incidence, and the colour is that of its mirror reflection in daylight. They and ε are means over polarisations. The film is free-standing and has that mean ε, and the sunlight is AM1.5G. The sphere is far smaller than the wavelength, and a value for a range is a mean over photon energy.", "r²SCAN misplaces the f levels of La, so the transitions from or to them are unreliable.", "The lowest plasmon is taken as the first energy at which ε₁ rises through zero with an ε₂ under 2, or under 5 if that zero is sharp. The strongest peak of energy loss can lie far higher. Over 8 eV ε₁ often grazes zero, so the plasmon can be many eV wide, and another zero could have counted. Its energy hasn't been tested against measurement."], "structure": {"cell": {"a": 4.033, "c": 20.24}, "sites": [["Sr", "2g", 0, 0, 0.1975], ["Sr", "2g", 0, 0, 0.3991], ["La", "1a", 0, 0, 0], ["In", "1d", 0.5, 0.5, 0.5], ["In", "2h", 0.5, 0.5, 0.0941], ["In", "2h", 0.5, 0.5, 0.2983]], "relaxed_in": "r²SCAN", "starting_structure": "a calculated one from the Alexandria database"}, "values": {"unscreened_plasma_energy_of_free_electrons_eV": 4.49, "least_unscreened_plasma_energy_over_polarisations_eV": 3.84, "polarisation_of_plasmon_and_onset": "across c", "lowest_plasmon_eV": 10.12, "interband_onset_eV": null, "reflectance_percent": {"450 nm": 60, "550 nm": 59, "633 nm": 64, "650 nm": 64}, "permittivity_at_633_nm": {"ε1": -9.4, "ε2": 16}, "interband_ε2": {"0.5 eV": 48, "0.75 eV": 23, "1 eV": 21, "1.25 eV": 20, "1.5 eV": 21, "2 eV": 14, "3 eV": 6.1, "5 eV": 4.5}, "plasmonic_quality_−ε1/ε2_at_633_nm": 0.6, "colour_CIELAB": {"L*": 82, "a*": 4, "b*": 0, "C*": 4}, "sunlight_absorbed_by_an_opaque_piece_percent": 36, "daylight_through_a_10_nm_film_percent": 33, "width_of_hyperbolic_range_eV": 0.0, "absorption_of_a_small_sphere_in_water_um2_per_um3": {"400 to 700 nm": 26, "700 to 1350 nm": 6.4}, "mean_interband_ε2_from_800_to_2500_nm": 24}, "ground_state": {"method": "r²SCAN", "program": "dft", "energy_above_hull_meV_per_atom": 25, "magnetic_order": "none"}, "notes_on_the_results": {"notes": ["The free electrons' plasma energy is 4.49 eV (4.8 across c and 3.8 along c). The plasmon is given for light polarised across c, where the crystal conducts best. With the transitions between bands, the lowest plasmon lies at 10.12 eV, where that polarisation's ε₁ rises through zero and ε₂, with the free electrons' part, is 0.39.", "Up to 8 eV, the mean ε₂ of the transitions between bands has a local peak of 4.6 at 5.1 eV. For light polarised across c, the ε₂ of the transitions between bands is already over 1 at 0.3 eV, the lowest energy that is looked at, so no onset is given. A clear window, in which it stays under 1 just above the plasmon, is looked for only where the plasmon lies under 5 eV.", "At 633 nm, depending on the polarisation, it reflects 65% across c and 62% along c, a contrast of 3 points.", "Between 0.5 and 5 eV, a small sphere of it in water absorbs with its most prominent peak at 4.52 eV, where its cross-section for each volume is 110 μm² per μm³ and ε is −1.8 + 3.5i for the polarisation that absorbs most. The sphere's plasmon needs ε₁ near −3.5 and a small ε₂."]}, "run_times": {"this_property": ["r²SCAN single point with independent-particle optics (10 atoms, 256 k-points, 128-point k-mesh for the optics, 182 bands, k·p interpolation between the k-points): 3.6 min on 4 vCPUs (Intel Xeon)."]}}